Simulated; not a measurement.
{"formula": "MnGa4Al", "space_group": "I4/mcm", "property": "orbital make-up of the electronic states", "method": {"name": "r²SCAN, with Löwdin's projections of the states", "program": "our DFT code", "known_error": "In our tests on 61 crystals, our DFT code and VASP agreed within 0.05 eV on a centre and 1 point on a share nine times in ten, but another choice of orbitals often changes a share by 10 to 60% of itself, and typically moves a centre by 0.1 eV, or by 0.3 for an early metal's d and 0.7 for a metal's p."}, "notes": ["Our DFT code projects the states on free atoms' orbitals, made orthogonal by Löwdin's method, and our own script averages over energy, so counts and shares are approximate.", "A shell's centre is the mean energy of the middle 80% of its filled states, over all its element's atoms, and its marks are the means around their 10% and 90% points. Its count includes its share of the bonds, so a formally empty shell has one too.", "Energies are from the Fermi level, and states are counted down to −12 eV, or −17 for Ga 4s, Ga 4p and Al 3p. A shell may have gaps between its marks, so its centre is a mean and needn't be a level. Weight in a distant band can pull a mark far out, and the centre too.", "Densities of states are of both spins, and are converged to about 5%, except beside narrow peaks and in dips. Those at the Fermi level are averaged over about 0.1 eV, so beside a steep edge they take in its tail.", "The rest of the states lies in shells that aren't named, such as most elements' outer s, or in no orbital, as between the atoms. Most metals' empty p shells aren't projected on, so their neighbours' counts and shares take in part of that weight.", "The remaining notes are on the crystal's structure and ground state.", "r²SCAN can give a metal moments that are too large, or that the real one lacks, and can choose the wrong order."], "values": {"filled_shells": {"Mn 3d": {"electrons_per_atom": 5.9, "centre_eV": -2.32, "lower_mark_eV": -4.2, "upper_mark_eV": -0.6}, "Ga 4s": {"electrons_per_atom": 1.1, "centre_eV": -5.91, "lower_mark_eV": -9.9, "upper_mark_eV": -1.5}, "Ga 4p": {"electrons_per_atom": 2.0, "centre_eV": -3.75, "lower_mark_eV": -8.7, "upper_mark_eV": -0.6}, "Al 3p": {"electrons_per_atom": 2.1, "centre_eV": -4.27, "lower_mark_eV": -8.8, "upper_mark_eV": -1.0}}, "states_at_the_fermi_level_per_eV_per_atom": 0.41, "mean_states_per_eV_per_atom_in_ranges_from_the_fermi_level": {"−1.5 to 0 eV": 0.51, "−0.3 to 0 eV": 0.47, "0 to 0.3 eV": 0.38, "0 to 1.5 eV": 0.4}, "shares_at_the_fermi_level_percent": {"Ga 4p": 49, "Mn 3d": 30, "Ga 4s": 9, "Al 3p": 5, "the rest": 6}, "states_at_the_fermi_level_per_eV_per_atom_of_its_element": {"Mn 3d": 0.74, "Ga 4s": 0.055, "Ga 4p": 0.3, "Al 3p": 0.13}}, "structure": {"cell": {"a": 6.353, "c": 9.857}, "sites": [["Mn", "4a", 0, 0, 0.25], ["Ga", "16l", 0.1581, 0.6581, 0.1418], ["Al", "4c", 0, 0, 0]], "relaxed_in": "r²SCAN", "starting_structure": "a calculated one from the Alexandria database"}, "ground_state": {"method": "r²SCAN", "program": "our DFT code", "energy_above_hull_meV_per_atom": 83, "magnetic_order": "antiferromagnetic"}, "notes_on_the_results": {"notes": ["Within 1.5 eV of the Fermi level the density of states, per eV and atom and averaged over about 0.1 eV, is highest (0.68) at −1.30 eV. Within 1.5 eV of the Fermi level it is lowest (0.12) at the upper end of that range."]}, "run_times": {"this_property": ["Our DFT code, r²SCAN single point with density of states (24 atoms, 144 k-points, 847-point k-mesh for the density of states, spin-polarised): 1.8 min on 16 vCPUs (AMD EPYC)."]}}